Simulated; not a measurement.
{"formula": "PbCd3Cl8", "space_group": "R-3m", "property": "spin–orbit splittings at the band edges", "method": {"name": "r²SCAN with spin–orbit coupling", "program": "dft", "known_error": "In our tests on 11 semiconductors with no atom heavier than tellurium, r²SCAN's split-off energies were typically 5% under the measured ones (in Carrier and Wei, arXiv:cond-mat/0403409), while its gaps are usually too narrow, and its spin splittings have had only one test against measurement (Sakano et al., arXiv:1205.3005)."}, "notes": ["The bands, and so the gap, were made self-consistent with spin–orbit coupling, with no atom moved.", "The crystal has an inversion, which with time reversal keeps every level twofold, so no band's spins are split.", "Coordinates of k are in the reciprocal axes of the conventional cell.", "The remaining notes are on the crystal's structure and ground state.", "Without spin–orbit coupling, the gap in r²SCAN+rVV10 of a halide of Tl or Pb is typically about 10% too narrow."], "structure": {"cell": {"a": 7.932, "c": 17.314}, "sites": [["Pb", "3a", 0, 0, 0], ["Cd", "9e", 0.5, 0, 0], ["Cl", "6c", 0, 0, 0.2509], ["Cl", "18h", 0.1538, 0.8462, 0.5833]], "relaxed_in": "r²SCAN+rVV10", "starting_structure": "a calculated one from the Alexandria database"}, "values": {"r²SCAN_gap_without_the_coupling_eV": 3.4, "r²SCAN_gap_with_the_coupling_eV": 3.38, "valence_top_at": "near k = (0.27, 0.46, 0.5)", "conduction_bottom_at": "Γ", "valence_spin_splitting_meV": 0, "valence_spin_splitting_coefficient_α_eV_Å": 0, "conduction_spin_splitting_meV": 0, "conduction_spin_splitting_coefficient_α_eV_Å": 0}, "ground_state": {"method": "r²SCAN+rVV10", "program": "dft", "energy_above_hull_meV_per_atom": 41, "magnetic_order": "none"}, "notes_on_the_results": {"notes": ["Without the coupling, neither edge is a threefold level that lies clear of the other bands, so no split-off energy is given."]}, "run_times": {"this_property": ["r²SCAN single point, 2 runs (12 atoms): 6 s (3×3×3 k-mesh) and 9 s (5×5×5 k-mesh) on 4 vCPUs (AMD EPYC).", "r²SCAN single point with band energies, 2 runs (12 atoms, 3×3×3 k-mesh): 8 s (bands at 15 k-points) and 14 s (bands at 50 k-points) on 4 vCPUs (AMD EPYC).", "r²SCAN+SOC single point with band energies (12 atoms, 3×3×3 k-mesh, with a search for the band edges over many further k-points): 7 s on 16 vCPUs (AMD EPYC).", "Together these used 4.3 vCPU-minutes."]}}